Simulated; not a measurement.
{"formula": "ZnP2", "space_group": "P4_32_12", "property": "point defect", "of": {"defect": "O on P's site", "site": ["P", "8b", 0.0087, 0.0178, 0.374]}, "method": {"name": "DD-RSH-CAM supercell at one k-point, with the atoms held where r²SCAN left them after a search in PBEsol, and corrected for its size", "program": "VASP 6.6.1, with our DFT code for the band gap and the permittivities, and pydefect 0.10.1 for the correction", "known_error": "Seventeen donors' levels were 0.19 eV from measured ones on average, but the six deeper than 0.1 eV were 0.4 off and the worst 1.7."}, "notes": ["Only the nearest neighbours are listed, so longer bonds may be left out.", "The remaining notes are on the crystal's structure and ground state.", "The gap in r²SCAN is typically 20 to 30% too narrow, by our tests."], "caution": "Some of these results are doubtful; see the notes after them.", "values": {"host_band_gap_eV": 2.15, "stable_charges": [1, 0, -1], "transition_levels": [{"charges": "+1/0", "above_valence_band_eV": 1.25, "below_conduction_band_eV": 0.91}, {"charges": "0/-1", "above_valence_band_eV": 1.29, "below_conduction_band_eV": 0.86}]}, "structure": {"cell": {"a": 5.059, "c": 18.432}, "sites": [["Zn", "8b", 0.1374, 0.3457, 0.1991], ["P", "8b", 0.0087, 0.0178, 0.374], ["P", "8b", 0.1808, 0.6967, 0.441]], "relaxed_in": "r²SCAN", "starting_structure": "a measured one from the Crystallography Open Database"}, "ground_state": {"method": "r²SCAN", "program": "our DFT code", "energy_above_hull_meV_per_atom": 0, "magnetic_order": "none"}, "notes_on_the_results": {"notes": ["Charges from +1 to −1 were calculated, in a supercell of 96 atoms whose images lie 10.1 Å apart. There, at one mean-value k-point, away from Γ, VASP relaxed ten defect structures with PBEsol, and then, with r²SCAN, the best at each charge that the defect held. A relaxation stops, often at its first step in the second functional, once it is predicted to gain under 4 meV more in the first or 8 meV in the second, and that gain is counted. One that runs out of steps may have up to 50 meV left. The size correction (after Kumagai and Oba) uses a static permittivity of 9.5 to 10.2 by axis. Of two sites it is on the one that is lowest at a charge of +1, by 0.29 eV in PBEsol. Its other charges were started only there, and on another site its levels may differ.", "VASP then ran DD-RSH-CAM on three of the defect's structures and on the perfect cell, with the atoms held. Those are the states that were stable in r²SCAN or might become so, and the hybrid hasn't tested any other charge. The valence-band top is the perfect cell's highest level, moved by r²SCAN's step from its k-point to the true top, and the gap of 2.2 eV is DD-RSH-CAM's by our DFT code. DD-RSH-CAM's share of exact exchange falls from 100% at short range to 11% at long range, which is the inverse of the crystal's electronic permittivity, and is half way between at 0.4 Å.", "As the Fermi level rises through the gap, the defect's charge goes from +1 to 0, then −1. (+1/0) lies 1.25 eV above the valence-band top and 0.91 eV below the conduction-band bottom. (0/−1) lies 1.29 eV above the valence-band top and 0.86 eV below the conduction-band bottom.", "Counting from the valence-band top, the study from r²SCAN's energies, in HSE06's gap of 2.1 eV, has (+1/0) at 0.99 eV; (0/−1) at 1.31 eV. That puts (+1/0) 1.16 eV and (0/−1) 0.83 eV below HSE06's conduction-band bottom.", "At a charge of +1, it has 2 P at 1.71 to 1.74 Å, where P had 2 P at 2.17 to 2.22 Å and 2 Zn at 2.38 Å (of which 2 Zn are now 2.98 to 3.09 Å away), and lies 0.5 Å off the site. At a charge of 0, with one unpaired electron and 61% of the atoms' spin on one P, it has 1 P at 1.66 Å and 2 Zn at 2.16 Å, where P had 2 P at 2.17 to 2.22 Å and 2 Zn at 2.38 Å (of which 1 P is now 2.96 Å away), and lies 0.5 Å off the site. At a charge of −1, it has 1 P at 1.65 Å and 2 Zn at 2.11 Å, where P had 2 P at 2.17 to 2.22 Å and 2 Zn at 2.38 Å (of which 1 P is now 2.95 Å away), and lies 0.8 Å off the site.", "At a charge of 0, DD-RSH-CAM leaves a force of 1.0 eV/Å, net of any in the perfect cell, on an atom, so that state might gain up to some tenths of an eV by relaxing.", "The charge 0 is stable by only 0.02 eV, which is within this method's error, so it may not be stable at all."]}, "run_times": {"this_property": ["Our DFT code, r²SCAN DFPT permittivity and Born charges with their ground state (24 atoms, 32 k-points, further k-points of its own for the field's response): 58 s on 16 vCPUs (AMD EPYC).", "Our DFT code, RPA@r²SCAN dielectric matrix at one q-point with its ground state (24 atoms, 4 k-points, 1,968 empty bands, 150 eV screening cutoff): 2.4 min on 16 vCPUs (AMD EPYC).", "Our DFT code, DD-RSH-CAM single point (24 atoms, 36 k-points): 3.0 min on 16 vCPUs (AMD EPYC).", "Our DFT code, DD-RSH-CAM's screened stand-in single point with band energies (24 atoms, 36 k-points, bands at 1 k-point): 3.3 min on 16 vCPUs (AMD EPYC).", "Our DFT code, r²SCAN single point (24 atoms, 32 k-points): 16 s on 4 vCPUs (AMD EPYC).", "Our DFT code, HSE06 single point with band energies (24 atoms, 36 k-points, bands at 1 k-point): 2.8 min on 16 vCPUs (AMD EPYC).", "Our DFT code, r²SCAN single point with band energies (24 atoms, 36 k-points, bands at 4 k-points): 17 s on 4 vCPUs (AMD EPYC).", "Our DFT code, r²SCAN DFPT Γ-point phonons, permittivity and Born charges with their ground state (24 atoms, 32 k-points, further k-points of its own for the field's response): 2.4 min on 16 vCPUs (AMD EPYC).", "pydefect, finite-size charge corrections, 11 runs: 2 to 4 s each on 4 vCPUs, summing to 29 s.", "Its runs, timed or not, include those on the perfect crystal, and the semilocal search for the defect's structures."]}}